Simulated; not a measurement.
{"formula": "Mg3Ag5In", "space_group": "P6_3/mcm", "property": "optical response and colour of a metal", "method": {"name": "r²SCAN", "program": "dft", "known_error": "In our tests on 21 metals, its reflectance near 633 nm missed the measured one by 4 percentage points in the median, but by 19 to 28 in copper, TiN and AuAl₂, and in an earlier test by 38 in VN."}, "notes": ["The spectrum is that of independent particles, without local fields or spin–orbit coupling. The free electrons' damping isn't calculated, but taken as 0.1 eV. The transitions between bands are smeared by 0.1 eV, and their lifetimes, which would smooth peaks and dips, are left out.", "A reflectance is a flat surface's at normal incidence, and the colour is that of its mirror reflection in daylight. They and ε are means over polarisations. The film is free-standing and has that mean ε, and the sunlight is AM1.5G. The sphere is far smaller than the wavelength, and a value for a range is a mean over photon energy.", "r²SCAN puts the filled d bands of Ag too high, so any transitions from them begin too low, in a true metal by some tenths of an eV.", "The lowest plasmon is taken as the first energy at which ε₁ rises through zero with an ε₂ under 2, or under 5 if that zero is sharp. The strongest peak of energy loss can lie far higher. Over 8 eV ε₁ often grazes zero, so the plasmon can be many eV wide, and another zero could have counted. Its energy hasn't been tested against measurement."], "structure": {"cell": {"a": 8.142, "c": 5.756}, "sites": [["Mg", "6g", 0.357, 0, 0.25], ["Ag", "4d", "1/3", "2/3", 0], ["Ag", "6g", 0.682, 0, 0.25], ["In", "2b", 0, 0, 0]], "relaxed_in": "r²SCAN", "starting_structure": "a calculated one from the Alexandria database"}, "values": {"unscreened_plasma_energy_of_free_electrons_eV": 5.88, "least_unscreened_plasma_energy_over_polarisations_eV": 5.76, "polarisation_of_plasmon_and_onset": "none, as they are those of the mean ε", "lowest_plasmon_eV": 8.21, "interband_onset_eV": null, "reflectance_percent": {"450 nm": 75, "550 nm": 75, "633 nm": 75, "650 nm": 76}, "permittivity_at_633_nm": {"ε1": -20, "ε2": 18}, "interband_ε2": {"0.5 eV": 102, "0.75 eV": 50, "1 eV": 37, "1.25 eV": 36, "1.5 eV": 35, "2 eV": 18, "3 eV": 6.8, "5 eV": 2.3}, "plasmonic_quality_−ε1/ε2_at_633_nm": 1.1, "colour_CIELAB": {"L*": 89, "a*": 0, "b*": 0, "C*": 0}, "sunlight_absorbed_by_an_opaque_piece_percent": 22, "daylight_through_a_10_nm_film_percent": 22, "width_of_hyperbolic_range_eV": 0.0, "absorption_of_a_small_sphere_in_water_um2_per_um3": {"400 to 700 nm": 13, "700 to 1350 nm": 2.7}, "mean_interband_ε2_from_800_to_2500_nm": 47}, "ground_state": {"method": "r²SCAN", "program": "dft", "energy_above_hull_meV_per_atom": 48, "magnetic_order": "none"}, "notes_on_the_results": {"notes": ["The free electrons' plasma energy is 5.88 eV (5.8 across c and 6.1 along c). With the transitions between bands, the lowest plasmon lies at 8.21 eV, where the mean ε₁ rises through zero and ε₂, with the free electrons' part, is 1.4.", "The mean ε₂ of the transitions between bands is already over 1 at 0.3 eV, the lowest energy that is looked at, so no onset is given. A clear window, in which it stays under 1 just above the plasmon, is looked for only where the plasmon lies under 5 eV.", "At 633 nm, by axis, ε is −15 + 18i across c and −30 + 20i along c. Depending on the polarisation, it reflects 71% across c and 83% along c, a contrast of 11 points by the unrounded values.", "Between 0.5 and 5 eV, a small sphere of it in water absorbs with its most prominent peak at 4.88 eV, where its cross-section for each volume is 212 μm² per μm³ and ε is −3.0 + 2.0i. The sphere's plasmon needs ε₁ near −3.5 and a small ε₂.", "From 1.15 eV to 1.30 eV, ε₁ is negative for one polarisation and positive for another. But to count as hyperbolic it has to be larger in size than ε₂ in both, and no such range is 0.05 eV wide. Within that stretch it comes nearest at 1.20 eV, where ε is −39 + 32i across c and 3.6 + 47i along c."]}, "run_times": {"this_property": ["r²SCAN single point with independent-particle optics (18 atoms, 216 k-points, 236 bands, k·p interpolation between the k-points): 3.5 min on 4 vCPUs (Intel Xeon)."]}}